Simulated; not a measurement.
{"formula": "RbLiPtBr6", "space_group": "P312", "property": "orbital make-up of the electronic states", "method": {"name": "r²SCAN+rVV10, with Löwdin's projections of the states", "program": "our DFT code", "known_error": "In our tests on 61 crystals, our DFT code and VASP agreed within 0.05 eV on a centre and 1 point on a share nine times in ten, but another choice of orbitals often changes a share by 10 to 60% of itself, and typically moves a centre by 0.1 eV, or by 0.3 for an early metal's d and 0.7 for a metal's p."}, "notes": ["Our DFT code projects the states on free atoms' orbitals, made orthogonal by Löwdin's method, and our own script averages over energy, so counts and shares are approximate.", "A shell's centre is the mean energy of the middle 80% of its filled states, over all its element's atoms, and its marks are the means around their 10% and 90% points. Its count includes its share of the bonds, so a formally empty shell has one too.", "Energies are from the valence-band top, and states are counted down to −12 eV, or −17 for Rb 4p and Br 4p. A shell may have gaps between its marks, so its centre is a mean and needn't be a level. Weight in a distant band can pull a mark far out, and the centre too.", "The shares of the highest filled and the lowest empty state are means over any states that are degenerate with them. Those within 0.3 eV can differ, since a flatter band nearby can outweigh that state.", "The rest of the states lies in shells that aren't named, such as most elements' outer s, or in no orbital, as between the atoms. Most metals' empty p shells aren't projected on, so their neighbours' counts and shares take in part of that weight.", "These states are calculated without spin–orbit coupling, which would split Br 4p, Pt 5d and Rb 4p.", "The remaining notes are on the crystal's structure and ground state.", "In our tests on compounds of Rh, Ir, Pd, Pt or Au with oxygen or a halogen, the gap in r²SCAN+rVV10 was typically 30 to 50% narrower than HSE06's, which may itself be too wide.", "With spin–orbit coupling a gap in r²SCAN+rVV10 is usually too narrow, so it needn't be nearer the real one than the gap without."], "structure": {"cell": {"a": 6.658, "c": 7.603}, "sites": [["Rb", "1a", 0, 0, 0], ["Li", "1d", "1/3", "2/3", 0.5], ["Pt", "1f", "2/3", "1/3", 0.5], ["Br", "6l", 0.372, 0.021, 0.6894]], "relaxed_in": "r²SCAN+rVV10", "starting_structure": "a calculated one from the Alexandria database"}, "values": {"filled_shells": {"Rb 4p": {"electrons_per_atom": 6.0, "centre_eV": -9.51, "lower_mark_eV": -9.6, "upper_mark_eV": -9.5}, "Pt 5d": {"electrons_per_atom": 8.2, "centre_eV": -3.33, "lower_mark_eV": -4.5, "upper_mark_eV": -0.5}, "Br 4p": {"electrons_per_atom": 5.4, "centre_eV": -1.51, "lower_mark_eV": -4.1, "upper_mark_eV": -0.2}}, "shares_within_0.3_eV_of_the_valence_band_top_percent": {"Br 4p": 89, "Pt 5d": 10, "the rest": 1}, "shares_within_0.3_eV_of_the_conduction_band_bottom_percent": {"Br 4p": 59, "Pt 5d": 35, "the rest": 5}, "shares_of_the_highest_filled_state_percent": {"Br 4p": 84, "Pt 5d": 15}, "shares_of_the_lowest_empty_state_percent": {"Br 4p": 59, "Pt 5d": 36, "the rest": 6}}, "ground_state": {"method": "r²SCAN+rVV10", "program": "our DFT code", "energy_above_hull_meV_per_atom": 83, "magnetic_order": "none"}, "notes_on_the_results": {"notes": ["The highest energy at which Rb 4p holds most of the states is −9.42 eV, and the next band begins 4.55 eV above that."]}, "run_times": {"this_property": ["Our DFT code, r²SCAN+rVV10 single point with density of states (9 atoms, 100 k-points, 800-point k-mesh for the density of states): 29 s on 16 vCPUs (Intel Xeon)."]}}